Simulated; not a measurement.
{"formula": "GeTa2O6", "space_group": "Cc", "property": "point defect", "of": {"defect": "interstitial Ta"}, "method": {"name": "DD-RSH-CAM supercell at one k-point, with the atoms held where r²SCAN left them after a search in PBEsol, and corrected for its size", "program": "VASP 6.6.1, with our DFT code for the band gap and the permittivities, and pydefect 0.10.1 for the correction"}, "notes": ["Charges from +5 to +1 were calculated, in a supercell of 72 atoms whose images lie 10.4 Å apart. There, at one mean-value k-point, away from Γ, VASP relaxed 16 defect structures with PBEsol, and then, with r²SCAN, the best at each charge that the defect held. A relaxation stops, often at its first step in the second functional, once it is predicted to gain under 4 meV more in the first or 8 meV in the second, and that gain is counted. One that runs out of steps may have up to 50 meV left. The size correction (after Kumagai and Oba) uses a static permittivity of 20 to 45 by axis.", "VASP then ran DD-RSH-CAM on five of the defect's structures and on the perfect cell, with the atoms held. Those are the states that were stable in r²SCAN or might become so, with any other spin that lay lowest in PBEsol but that neither of the two could hold, and the hybrid hasn't tested any other charge. The valence-band top is the perfect cell's highest level, moved by r²SCAN's step from its k-point to the true top, and the gap of 3.8 eV is DD-RSH-CAM's by our DFT code. These values leave out spin–orbit coupling, which narrows the ground state's gap by 0.05 eV. DD-RSH-CAM's share of exact exchange falls from 100% at short range to 19% at long range, which is the inverse of the crystal's electronic permittivity, and is half way between at 0.4 Å. Where a band edge is made of d levels whose shell isn't full, DD-RSH-CAM's gap can be far too wide: by 1 to 3 eV in the monoxides from MnO to NiO (Liu et al., 2020, J. Phys.: Condens. Matter 32, 015502). In our tests it is 0.7 eV too wide in TiO₂, whose shell is empty, and in LiCoO₂, whose cobalt has no moment, it is 6.5 eV where HSE06 gives 4.2.", "Each charge's spin was chosen at a k-point that splits degenerate levels, and in PBEsol unless another came close there, so a higher one may be the true one. Only its likeliest places were calculated, so a lower one may have been missed. Only the nearest neighbours are listed, so longer bonds may be left out.", "The remaining notes are on the crystal's structure and ground state.", "The gap in r²SCAN is typically 20 to 30% too narrow, by our tests."], "caution": "Some of these results are doubtful; see the notes after them.", "values": {"host_band_gap_eV": 3.85, "stable_charges": [5, 3, 2, 1, 0], "further_charges_may_be_stable": true, "transition_levels": [{"charges": "+5/+3", "above_valence_band_eV": 2.37, "below_conduction_band_eV": 1.48}, {"charges": "+3/+2", "above_valence_band_eV": 2.65, "below_conduction_band_eV": 1.2}, {"charges": "+2/+1", "above_valence_band_eV": 3.1, "below_conduction_band_eV": 0.75}, {"charges": "+1/0", "above_valence_band_eV": null, "below_conduction_band_eV": null}]}, "structure": {"cell": {"a": 16.9, "b": 4.856, "c": 5.547, "beta": 90.03}, "sites": [["Ge", "4a", 0, 0.1912, 0], ["Ta", "4a", 0.1637, 0.2474, 0.3718], ["Ta", "4a", 0.3268, 0.2544, 0.0341], ["O", "4a", 0.0618, 0.0775, 0.2991], ["O", "4a", 0.1348, 0.4578, 0.6354], ["O", "4a", 0.2103, 0.0627, 0.0495], ["O", "4a", 0.2738, 0.436, 0.3448], ["O", "4a", 0.3502, 0.044, 0.7607], ["O", "4a", 0.4235, 0.4244, 0.0804]], "relaxed_in": "r²SCAN", "starting_structure": "a guess, made by putting other elements into another crystal's structure, and relaxing or resizing it with learned potentials"}, "ground_state": {"method": "r²SCAN", "program": "our DFT code", "energy_above_hull_meV_per_atom": 18, "magnetic_order": "none"}, "notes_on_the_results": {"notes": ["As the Fermi level rises through the gap, the defect's charge goes from +5 to +3, then +2, then +1, then 0. (+5/+3) lies 2.37 eV above the valence-band top and 1.48 eV below the conduction-band bottom. It takes more than one electron at once (negative U), and there the charge +4 lies 0.10 eV higher. (+3/+2) lies 2.65 eV above the valence-band top and 1.20 eV below the conduction-band bottom. (+2/+1) lies 3.10 eV above the valence-band top and 0.75 eV below the conduction-band bottom. (+1/0) isn't settled: at a charge of 0, its electron might trap itself in so polar a crystal, and no distortion that would trap it was calculated. It isn't known whether the defect can turn negative.", "Counting from the valence-band top, the study from r²SCAN's energies, in HSE06's gap of 3.3 eV, has (+5/+3) at 2.02 eV; (+3/+2) at 2.28 eV; (+2/+1) at 2.58 eV; (+1/0) not settled. That puts (+5/+3) 1.28 eV, (+3/+2) 1.01 eV and (+2/+1) 0.72 eV below HSE06's conduction-band bottom.", "At a charge of +3, it has 4 O at 1.85 to 2.09 Å, and one Ge atom has moved 1.2 Å away from it. At a charge of +2, with one unpaired electron and 59% of the atoms' spin on one Ta, it has 4 O at 1.97 to 2.10 Å, and one Ge atom has moved 1.0 Å away from it. At a charge of +1, it has 4 O at 2.03 to 2.12 Å, and one Ge atom has moved 1.0 Å away from it. At a charge of +5, it has 4 O at 1.85 to 2.04 Å, and 2 Ge atoms have moved 1.3 Å away from it.", "At a charge of +5, DD-RSH-CAM leaves a force of 1.0 eV/Å, net of any in the perfect cell, on an atom, so that state might gain up to some tenths of an eV by relaxing.", "Where Ta has a partly filled d or f shell, its levels are less sure, since its structures and spins come from semilocal functionals, and a hybrid too can misplace such a shell. At a charge of +5 the correction for the cell's size is 2.2 eV. It takes the charge as a point, and hasn't been tested here at so high a charge, so what rests on that state is less sure than usual."], "on_the_method": {"known_error": "This sort of defect wasn't checked systematically, but donors' levels deeper than 0.1 eV were 0.4 eV from measured ones on average, and anion vacancies' 0.2 eV."}}, "run_times": {"this_property": ["Our DFT code, r²SCAN DFPT permittivity and Born charges with their ground state (18 atoms, 72 k-points, further k-points of its own for the field's response): 17 s on 16 vCPUs (AMD EPYC).", "Our DFT code, RPA@r²SCAN dielectric matrix at one q-point with its ground state (18 atoms, 6 k-points, 949 empty bands, 150 eV screening cutoff): 65 s on 16 vCPUs (Intel Xeon).", "Our DFT code, DD-RSH-CAM single point (18 atoms, 36 k-points): 86 s on 16 vCPUs (Intel Xeon).", "Our DFT code, DD-RSH-CAM's screened stand-in single point with band energies (18 atoms, 36 k-points, bands at 3 k-points): 58 s on 16 vCPUs (AMD EPYC).", "Our DFT code, r²SCAN single point (18 atoms, 36 k-points): 17 s on 4 vCPUs (Intel Xeon).", "Our DFT code, HSE06 single point with band energies (18 atoms, 36 k-points, bands at 3 k-points): 93 s on 16 vCPUs (Intel Xeon).", "Our DFT code, r²SCAN single point with band energies (18 atoms, 100 k-points, bands at 4 k-points): 64 s on 4 vCPUs (Intel Xeon).", "Our DFT code, r²SCAN DFPT Γ-point phonons, permittivity and Born charges with their ground state (18 atoms, 72 k-points, further k-points of its own for the field's response): 71 s on 16 vCPUs (AMD EPYC).", "pydefect, finite-size charge corrections, 27 runs: 2 to 4 s each on 4 vCPUs, summing to 67 s.", "Its runs, timed or not, include those on the perfect crystal, and the semilocal search for the defect's structures."]}}